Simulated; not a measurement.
{"formula": "Ta2Ni3Si", "space_group": "R-3m", "property": "plasma frequency and Fermi velocity", "method": {"name": "r²SCAN", "program": "The DFT code and BoltzTraP2 26.3.1", "known_error": "In our tests on 28 metals, its plasma frequencies missed the measured ones by 13% in the median and were mostly too high, most of all in the magnets Fe and FeSn, at 1.7 and 2.6 times the measured."}, "notes": ["BoltzTraP2 interpolated the bands from 288 irreducible k-points. The sums over the Fermi surface are at 300 K, without spin–orbit coupling. The plasma frequency is Drude's, unscreened. All electrons are taken to have one mean free path λ, which isn't calculated. Correlations that make electrons heavier are left out.", "These are the figures of the magnetic order that is given, and can change much with that order.", "The remaining notes are on the crystal's structure and ground state.", "r²SCAN can give a metal moments that are too large, or that the real one lacks, and can choose the wrong order."], "structure": {"cell": {"a": 4.819, "c": 11.47}, "sites": [["Ta", "6c", 0, 0, 0.3753], ["Ni", "9d", 0.5, 0, 0.5], ["Si", "3a", 0, 0, 0]], "relaxed_in": "r²SCAN", "starting_structure": "a calculated one from the Alexandria database"}, "values": {"plasma_frequency_eV": 3.62, "rms_fermi_velocity_1e5_m_per_s": 3.68, "resistivity_times_mean_free_path_1e-16_ohm_m2": 14.7, "lowest_plasma_frequency_eV": 3.37, "highest_plasma_frequency_eV": 4.07, "resistivity_times_mean_free_path_along_best_axis_1e-16_ohm_m2": 11.8, "resistivity_times_mean_free_path_along_worst_axis_1e-16_ohm_m2": 16.9, "spin_polarisation_of_current_percent": 17}, "ground_state": {"method": "r²SCAN", "program": "dft", "energy_above_hull_meV_per_atom": 14, "magnetic_order": "ferromagnetic"}, "notes_on_the_results": {"notes": ["The plasma frequency is 3.37 eV in the ab plane and 4.07 along c, with a root mean square of 3.62.", "The resistivity times λ is 16.9 × 10⁻¹⁶ Ω m² in the ab plane and 11.8 along c, with a harmonic mean of 14.7.", "The mean plasma frequency is 2.77 eV for the majority spin and 2.33 eV for the minority spin, which add in squares. In these sums the two spins have 0.25 and 0.22 states per eV and atom, with root-mean-square velocities of 3.85 and 3.47 × 10⁵ m/s. With one relaxation time, the current's spin polarisation is 17%, in favour of the majority spin."]}, "run_times": {"this_property": ["r²SCAN single point with band energies, 3 runs (6 atoms, 11×11×11 k-mesh, spin-polarised): from 11 s (bands at 111 k-points) to 22 s (bands at 288 k-points) on 16 vCPUs (Intel Xeon), summing to 49 s.", "BoltzTraP2, band interpolation and Boltzmann transport, 2 runs (6 atoms, 9 bands): 6 s (111 irreducible k-points) and 6 s (288 irreducible k-points) on 4 vCPUs (Intel Xeon).", "Together these used 14 vCPU-minutes."]}}